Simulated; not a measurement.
{"formula": "La2GaN3", "space_group": "C2/c", "property": "electronic permittivity and Born charges", "method": {"name": "HSE06 perturbation theory, with the ions held, on the structure from r²SCAN", "program": "dft", "known_error": "In our tests of HSE06 on 19 crystals without moments, the electronic permittivity was typically 2% from the measured one, and at worst 35% too low."}, "notes": ["Those differ slightly, which adds to the error of any difference between the runs, and can by itself fail a check.", "The indices and the reflectance, at normal incidence, hold well below the gap and above the vibrations, and the polarisability is by Clausius and Mossotti's relation. A single permittivity is a mean over directions, and the single index and the reflectance follow from the mean electronic permittivity. The principal indices are listed lowest first, and the birefringence is their spread.", "Tensors have x along a and y in the plane of a and b, and a Born tensor is that of the atom at its site's listed position, with a row for each direction of the field. An element's sites are numbered in the structure's order.", "The structure's stability wasn't tested in HSE06.", "The remaining notes are on the crystal's structure and ground state.", "The gap in r²SCAN is typically 20 to 30% too narrow, by our tests."], "caution": "Some of these results are doubtful; see the notes after them.", "structure": {"cell": {"a": 5.714, "b": 10.932, "c": 11.993, "beta": 93.48}, "sites": [["La", "8f", 0.2391, 0.1053, 0.4252], ["La", "8f", 0.2395, 0.2068, 0.8491], ["Ga", "8f", 0.2308, 0.4985, 0.3372], ["N", "4e", 0, 0.5982, 0.25], ["N", "4e", 0, 0.9926, 0.25], ["N", "8f", 0.1741, 0.3229, 0.3703], ["N", "8f", 0.2176, 0.1005, 0.0286]], "relaxed_in": "r²SCAN", "starting_structure": "a calculated one from the Materials Project"}, "values": {"electronic_permittivity": 7.04, "refractive_index": 2.65, "principal_refractive_indices": [2.579, 2.667, 2.714], "birefringence": 0.136, "reflectance_below_the_gap": 0.205, "electronic_polarisability_Å3_per_formula_unit": 14.9, "electronic_permittivity_tensor": [[6.66, 0, 0.05], [0, 7.37, 0], [0.05, 0, 7.11]], "born_charges_e": [{"site": "La1", "mean": 4.05, "tensor": [[3.67, 0.08, -0.05], [0.06, 4.27, -0.19], [-0.1, -0.19, 4.21]]}, {"site": "La2", "mean": 4.17, "tensor": [[3.85, -0.06, 0.14], [-0.05, 4.12, -0.08], [0.14, 0.05, 4.53]]}, {"site": "Ga", "mean": 2.5, "tensor": [[2.43, -0.16, -0.1], [-0.05, 2.58, 0.03], [-0.05, -0.06, 2.49]]}, {"site": "N1", "mean": -3.39, "tensor": [[-3.43, 0, -0.22], [0, -3.15, 0], [-0.27, 0, -3.6]]}, {"site": "N2", "mean": -3.47, "tensor": [[-3.75, 0, 0.26], [0, -3.04, 0], [0.16, 0, -3.63]]}, {"site": "N3", "mean": -3.65, "tensor": [[-3.42, -0.26, -0.08], [-0.12, -3.93, 0.11], [-0.07, 0.13, -3.62]]}, {"site": "N4", "mean": -3.64, "tensor": [[-2.94, -0.02, 0.08], [0.04, -3.96, 0.07], [0.15, 0, -4.0]]}]}, "ground_state": {"method": "r²SCAN", "program": "dft", "energy_above_hull_meV_per_atom": 0, "magnetic_order": "none"}, "notes_on_the_results": {"notes": ["The field's k-mesh was a little too coarse. So HSE06's response is corrected by two thirds of the change that r²SCAN shows from that mesh to a converged one, since HSE06's electronic permittivity changed by about that share in our tests. Uncorrected, the mean electronic permittivity is 6.86."]}, "run_times": {"this_property": ["HSE06 single point (24 atoms, 12 k-points): 16 s on 16 vCPUs (AMD EPYC).", "HSE06 DFPT permittivity and Born charges with their ground state (24 atoms, 12 k-points): 19 min on 16 vCPUs (AMD EPYC).", "r²SCAN DFPT permittivity and Born charges with their ground state (24 atoms, 12 k-points): 91 s on 16 vCPUs (AMD EPYC).", "r²SCAN DFPT permittivity and Born charges with their ground state (24 atoms, 48 k-points, further k-points of its own for the field's response): 40 s on 16 vCPUs (AMD EPYC).", "Together these used 5.7 vCPU-hours."]}}